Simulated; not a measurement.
{"formula": "ScPt9Sn2", "space_group": "P4/mmm", "property": "optical response and colour of a metal", "method": {"name": "r²SCAN", "program": "dft", "known_error": "In our tests on 21 metals, its reflectance near 633 nm missed the measured one by 4 percentage points in the median, but by 19 to 28 in copper, TiN and AuAl₂, and in an earlier test by 38 in VN."}, "notes": ["The spectrum is that of independent particles, without local fields or spin–orbit coupling. The free electrons' damping isn't calculated, but taken as 0.1 eV. The transitions between bands are smeared by 0.1 eV, and their lifetimes, which would smooth peaks and dips, are left out.", "A reflectance is a flat surface's at normal incidence, and the colour is that of its mirror reflection in daylight. They and ε are means over polarisations. The film is free-standing and has that mean ε, and the sunlight is AM1.5G. The sphere is far smaller than the wavelength, and a value for a range is a mean over photon energy. The dip is the lowest clear local minimum from 390 to 750 nm, and its place is only rough.", "The lowest plasmon is taken as the first energy at which ε₁ rises through zero with an ε₂ under 2, or under 5 if that zero is sharp. The strongest peak of energy loss can lie far higher. Over 8 eV ε₁ often grazes zero, so the plasmon can be many eV wide, and another zero could have counted. Its energy hasn't been tested against measurement."], "structure": {"cell": {"a": 4.004, "c": 12.062}, "sites": [["Sc", "1a", 0, 0, 0], ["Pt", "1c", 0.5, 0.5, 0], ["Pt", "2e", 0, 0.5, 0.5], ["Pt", "2h", 0.5, 0.5, 0.3329], ["Pt", "4i", 0, 0.5, 0.163], ["Sn", "2g", 0, 0, 0.3305]], "relaxed_in": "r²SCAN", "starting_structure": "a calculated one from the Alexandria database"}, "values": {"unscreened_plasma_energy_of_free_electrons_eV": 2.67, "least_unscreened_plasma_energy_over_polarisations_eV": 2.56, "polarisation_of_plasmon_and_onset": "none, as they are those of the mean ε", "lowest_plasmon_eV": 22.76, "interband_onset_eV": null, "reflectance_percent": {"450 nm": 61, "550 nm": 63, "633 nm": 58, "650 nm": 56}, "permittivity_at_633_nm": {"ε1": 21, "ε2": 35}, "dip_in_reflectance": {"wavelength_nm": 700, "reflectance_percent": 54}, "interband_ε2": {"0.5 eV": 18, "0.75 eV": 24, "1 eV": 29, "1.25 eV": 43, "1.5 eV": 34, "2 eV": 37, "3 eV": 18, "5 eV": 8.4}, "colour_CIELAB": {"L*": 83, "a*": -3, "b*": 1, "C*": 3}, "sunlight_absorbed_by_an_opaque_piece_percent": 41, "daylight_through_a_10_nm_film_percent": 10, "width_of_hyperbolic_range_eV": 0.0, "absorption_of_a_small_sphere_in_water_um2_per_um3": {"400 to 700 nm": 9.4, "700 to 1350 nm": 2.9}, "mean_interband_ε2_from_800_to_2500_nm": 31}, "ground_state": {"method": "r²SCAN", "program": "dft", "energy_above_hull_meV_per_atom": 1, "magnetic_order": "none"}, "notes_on_the_results": {"notes": ["The free electrons' plasma energy is 2.67 eV (2.7 across c and 2.6 along c). The mean ε₁ first rises through zero at 0.40 eV, but with an ε₂ of 29 that is too damped to count as a plasmon. The lowest zero that is sharp, or has little loss, is the plasmon at 22.76 eV.", "Up to 8 eV, the mean ε₂ of the transitions between bands has local peaks of 45 at 1.3 eV and 42 at 2.2 eV. It is already over 1 at 0.3 eV, the lowest energy that is looked at, so no onset is given. A clear window, in which it stays under 1 just above the plasmon, is looked for only where the plasmon lies under 5 eV.", "The absorption of a small sphere of it in water has no strong, clear peak between 0.5 and 5 eV, but rises to 62 μm² per μm³ by 5 eV. The sphere's plasmon needs ε₁ near −3.5 and a small ε₂.", "From 5.87 eV to 6.38 eV, ε₁ is negative for one polarisation and positive for another, and that is the widest of several such stretches. But to count as hyperbolic it has to be larger in size than ε₂ in both, and no such range is 0.05 eV wide. Within that stretch it comes nearest at 6.16 eV, where ε is −0.45 + 7.1i across c and 0.78 + 7.0i along c."]}, "run_times": {"this_property": ["r²SCAN single point with independent-particle optics (12 atoms, 324 k-points, 162-point k-mesh for the optics, 212 bands, k·p interpolation between the k-points): 2.4 min on 4 vCPUs (AMD EPYC)."]}}